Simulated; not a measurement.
{"formula": "PrZnPO", "space_group": "R-3m", "property": "band gap", "method": {"name": "HSE06, without phonons or spin–orbit coupling", "program": "our DFT code", "known_error": "In our tests on six semiconductors with 4f electrons in the core, HSE06's gap was narrower than the measured one, mostly an edge of absorption, by 0.35 eV on average and by up to 0.6."}, "notes": ["Real 4f levels can lie within the gap, and absorb light below it.", "Coordinates of k are in the reciprocal axes of the conventional cell.", "The remaining notes are on the crystal's structure and ground state.", "Pr is calculated as trivalent, with its 4f electrons held in the core, so their moment and levels are left out. Its PAW file is pslibrary's, regenerated with an added f projector that was set by agreement with VASP."], "caution": "The crystal's structure or ground state is in some doubt; see the notes after the results.", "values": {"band_gap_eV": 1.98, "gap_type": "direct", "valence_top_at": "zone-boundary point k = (0, 0, 1.5)", "conduction_bottom_at": "zone-boundary point k = (0, 0, 1.5)", "least_direct_gap_eV": 1.98}, "structure": {"cell": {"a": 4.004, "c": 31.35}, "sites": [["Pr", "6c", 0, 0, 0.1182], ["Zn", "6c", 0, 0, 0.304], ["P", "6c", 0, 0, 0.3847], ["O", "6c", 0, 0, 0.195]], "relaxed_in": "r²SCAN", "starting_structure": "a calculated one from the Materials Project"}, "ground_state": {"method": "r²SCAN", "program": "our DFT code", "energy_above_hull_meV_per_atom": 0, "band_gap_eV": 1.49, "magnetic_order_without_4f_moments": "none"}, "notes_on_the_results": {"notes": ["The conduction bands are as low at the zone-boundary point k = (0, 0.5, 1), to within 0.01 eV.", "The remaining notes are on the crystal's structure and ground state.", "Learned potentials relaxed some other structures of this formula and put them higher, and DFT didn't calculate them, so one may still be lower."]}, "run_times": {"this_property": ["Our DFT code, HSE06 single point with band energies (8 atoms, 98 k-points, bands at 3 k-points): 52 s on 16 vCPUs (AMD EPYC)."]}}